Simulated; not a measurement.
{"formula": "CaGaB3O7", "space_group": "Cmme", "property": "relaxed structure and formation energy", "method": {"name": "r²SCAN", "program": "dft", "known_error": "On oxides and halides in our tests, it missed measured formation enthalpies by 0.07 eV per atom and volumes by 1% on average. Its competing phases and elements may have used one too. Put on one zero, their energies agreed within 0.13 meV per atom in nine of ten, but about one magnetic run in fifty ended in another state."}, "notes": ["A learned potential took the relaxation's first steps, and DFT finished it. No distortion of lower symmetry was looked for, except any that an order of spins or orbitals brings, so the crystal may be unstable against one.", "The hull is built from a list of measured and predicted phases of these elements, in the same method. Most of those were relaxed by a learned potential and then loosely by DFT, which in a few left the potential's cell as it was.", "A label such as B1 counts that element's sites, in the structure's order.", "Our list of phases has no other structure of this formula, so none was compared.", "The gap in r²SCAN is typically 20 to 30% too narrow, by our tests."], "values": {"formation_energy_eV_per_atom": -2.693, "energy_above_hull_meV_per_atom": 4, "cohesive_energy_eV_per_atom": 6.31, "band_gap_eV": 5.45, "gap_is_direct": false, "least_direct_gap_eV": 5.68, "density_g_per_cm3": 4.02, "volume_Å3_per_atom": 8.75, "magnetic_order": "none", "dimensions_of_bonding": 3, "is_polar": false, "nearest_neighbours_Å": {"B–O": 1.4, "Ga–O": 1.89, "Ca–O": 2.48}, "neighbours": {"Ca": "10 O (2 at 2.48, 4 at 2.61 and 4 at 2.62 Å)", "Ga": "6 O (2 at 1.89 and 4 at 2.02 Å) [GaO₆ octahedron, angles 72 to 108°]", "B1 and B2": "4 O at 1.40 to 1.55 Å", "O1": "2 B at 1.45 Å (133° apart) and 2 Ca at 2.48 Å", "O2": "1 B at 1.40 Å, 1 Ga at 1.89 Å (B–O–Ga 123°) and 2 Ca at 2.61 Å", "O3": "2 B at 1.47 and 1.55 Å (117° apart), 1 Ga at 2.02 Å and 1 Ca at 2.62 Å"}, "shortest_distances_of_other_pairs_Å": {"Ca–Ga": 3.56, "Ca–Ca": 3.98, "Ga–Ga": 3.98}, "lowest_mixture_of_other_formulas": [{"formula": "Ca2B6O11", "space_group": "P2_1/c", "share_of_atoms": 0.792, "formation_energy_eV_per_atom": -2.857, "structure_is_from": "the Materials Project"}, {"formula": "Ga2O3", "space_group": "C2/m", "share_of_atoms": 0.208, "formation_energy_eV_per_atom": -2.087, "structure_is_from": "the Materials Project"}], "energy_above_that_mixture_meV_per_atom": 4}, "structure": {"cell": {"a": 7.968, "b": 11.806, "c": 4.464}, "sites": [["Ca", "4e", 0.25, 0.25, 0], ["Ga", "4c", 0, 0, 0], ["B", "4b", 0.25, 0, 0.5], ["B", "8m", 0, 0.1379, 0.4599], ["O", "4g", 0, 0.25, 0.3296], ["O", "8m", 0, 0.1356, 0.7735], ["O", "16o", 0.1478, 0.0748, 0.3085]], "relaxed_in": "r²SCAN", "before_relaxation": {"source": "a guess, made by putting other elements into another crystal's structure, and relaxing or resizing it with learned potentials", "space_group": "Cmme", "cell": {"a": 7.98, "b": 11.786, "c": 4.467}, "sites": [["Ca", "4e", 0.25, 0.25, 0], ["Ga", "4c", 0, 0, 0], ["B", "4b", 0.25, 0, 0.5], ["B", "8m", 0, 0.1376, 0.4597], ["O", "4g", 0, 0.25, 0.33], ["O", "8m", 0, 0.1355, 0.7733], ["O", "16o", 0.1478, 0.0748, 0.3085]]}}, "notes_on_the_results": {"notes": ["Through its 10 O, Ca shares faces with 2 Ca, edges with 4 Ga and 4 B, and corners with 8 B. Through its 6 O, Ga shares edges with 4 Ca and 2 B, and corners with 6 B. Through its 4 O, B1 shares corners with 4 Ca, 4 Ga and 4 B (B–O–B 117°). Through its 4 O, B2 shares edges with 2 Ca and 1 Ga, and corners with 2 Ca, 1 Ga and 3 B (B–O–B 117 to 133°).", "The formation energy is relative to fcc Ca, α-Ga, α-rhombohedral B and O₂ molecules.", "The relaxed crystal is itself among the listed phases, one built by analogy with a form of CaAlB₃O₇.", "No moments survive from a start with parallel spins.", "The band gap is indirect, from the zone-boundary point k = (0, 1, 0) to Γ. The least direct gap lies at Γ. Here k is in the reciprocal axes of the conventional cell."]}, "run_times": {"relaxation_and_ground_state": ["The learned potential PET-MAD, first guess at the structure, which DFT may not use (24 atoms): 13 s on 4 vCPUs (AMD EPYC).", "r²SCAN single point (24 atoms, 54 k-points, spin-polarised): 14 s on 4 vCPUs (AMD EPYC).", "r²SCAN single point (24 atoms, 224 k-points): 9 s on 16 vCPUs (AMD EPYC).", "r²SCAN relaxation (24 atoms, 54 k-points, 5 steps): 9 s on 16 vCPUs (AMD EPYC).", "r²SCAN single point with band energies (24 atoms, 54 k-points, bands at 70 k-points): 8 s on 16 vCPUs (AMD EPYC).", "r²SCAN single point with band energies (24 atoms, 54 k-points, bands at 9 k-points): 14 s on 4 vCPUs (AMD EPYC).", "Together these used 9.7 vCPU-minutes."]}}